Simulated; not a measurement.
{"formula": "Ca3AlAs3", "space_group": "Pnma", "property": "orbital make-up of the electronic states", "method": {"name": "r²SCAN, with Löwdin's projections of the states", "program": "our DFT code", "known_error": "In our tests on 61 crystals, our DFT code and VASP agreed within 0.05 eV on a centre and 1 point on a share nine times in ten, but another choice of orbitals often changes a share by 10 to 60% of itself, and typically moves a centre by 0.1 eV, or by 0.3 for an early metal's d and 0.7 for a metal's p."}, "notes": ["Our DFT code projects the states on free atoms' orbitals, made orthogonal by Löwdin's method, and our own script averages over energy, so counts and shares are approximate.", "A shell's centre is the mean energy of the middle 80% of its filled states, over all its element's atoms, and its marks are the means around their 10% and 90% points. Its count includes its share of the bonds, so a formally empty shell has one too.", "Energies are from the valence-band top, and states are counted down to −17 eV. A shell may have gaps between its marks, so its centre is a mean and needn't be a level. Weight in a distant band can pull a mark far out, and the centre too.", "The shares of the highest filled and the lowest empty state are means over any states that are degenerate with them. Those within 0.3 eV can differ, since a flatter band nearby can outweigh that state.", "The rest of the states lies in shells that aren't named, such as most elements' outer s, or in no orbital, as between the atoms. Most metals' empty p shells aren't projected on, so their neighbours' counts and shares take in part of that weight.", "The empty d shell of Ca is projected on for the shares, and not for the counts.", "The d shell of Ca is wide enough to take in part of the neighbours' states, so its weight in the filled states can be too high."], "caution": "The crystal's structure or ground state is in some doubt; see the notes after the results.", "values": {"filled_shells": {"Al 3p": {"electrons_per_atom": 2.0, "centre_eV": null, "lower_mark_eV": null, "upper_mark_eV": -1.8}, "As 4s": {"electrons_per_atom": 1.7, "centre_eV": -10.12, "lower_mark_eV": -11.0, "upper_mark_eV": -7.1}, "As 4p": {"electrons_per_atom": 4.6, "centre_eV": -1.82, "lower_mark_eV": -3.9, "upper_mark_eV": -0.6}}, "shares_within_0.3_eV_of_the_valence_band_top_percent": {"As 4p": 83, "Ca 3d": 13, "Al 3p": 1, "the rest": 3}, "shares_within_0.3_eV_of_the_conduction_band_bottom_percent": {"Ca 3d": 48, "Al 3p": 22, "As 4s": 6, "As 4p": 6, "the rest": 18}, "shares_of_the_highest_filled_state_percent": {"As 4p": 87, "Ca 3d": 10, "Al 3p": 1, "the rest": 2}, "shares_of_the_lowest_empty_state_percent": {"Ca 3d": 50, "Al 3p": 23, "As 4s": 5, "As 4p": 4, "the rest": 18}}, "structure": {"cell": {"a": 12.234, "b": 4.194, "c": 13.418}, "sites": [["Ca", "4c", 0.0678, 0.25, 0.1061], ["Ca", "4c", 0.2725, 0.25, 0.2876], ["Ca", "4c", 0.3526, 0.25, 1.0001], ["Al", "4c", 0.0597, 0.25, 0.7026], ["As", "4c", 0.0416, 0.25, 0.351], ["As", "4c", 0.1022, 0.25, 0.8847], ["As", "4c", 0.2452, 0.25, 0.6251]], "relaxed_in": "r²SCAN", "starting_structure": "a calculated one from the Materials Project"}, "ground_state": {"method": "r²SCAN", "program": "our DFT code", "energy_above_hull_meV_per_atom": 0, "magnetic_order": "none"}, "notes_on_the_results": {"notes": ["Part of Al 3p lies far down, among the s bands, which pull its lower mark down to −10.4 eV, and can pull its centre too, which comes out at −4.83 eV, so neither is given as a value.", "The remaining notes are on the crystal's structure and ground state.", "Learned potentials relaxed some other structures of this formula and put them higher, and DFT didn't calculate them, so one may still be lower.", "At its size, the gap in r²SCAN is typically 20 to 40% too narrow, by our tests, and can be under half the real one."]}, "run_times": {"this_property": ["Our DFT code, r²SCAN single point with density of states, 2 runs (28 atoms, 54 k-points, 325-point k-mesh for the density of states): 60 to 78 s each on 16 vCPUs (AMD EPYC).", "Of these, the runs added for the analysis of the shells (methods run: r²SCAN) used 21 vCPU-minutes.", "Of these, the runs added for the analysis of the band edges (methods run: r²SCAN) used 16 vCPU-minutes.", "A calculation may also rest on runs that weren't added for it."]}}